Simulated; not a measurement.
{"formula": "YOF", "space_group": "P4/nmm", "property": "point defect", "of": {"defect": "Mg on Y's site"}, "method": {"name": "r²SCAN supercell at one k-point, searched from several starting structures in PBEsol, corrected for its size, and set against HSE06's band edges", "program": "VASP 6.6.1, with our DFT code for the band edges and the permittivity, and pydefect 0.10.1 for the correction", "known_error": "Twenty-four acceptors' levels were 0.26 eV from measured ones on average, and mostly too deep, and localised holes were up to 0.8 eV too deep; formation energies were 0.5 eV off for Schottky and Frenkel pairs, nearly all in halides, and a like calculation of neutral oxygen vacancies was 0.8 eV off."}, "notes": ["Charges from +1 to −1 were calculated, in a supercell of 60 atoms whose images lie 10.2 Å apart. There, at one mean-value k-point, away from Γ, VASP relaxed seven defect structures with PBEsol, and then, with r²SCAN, the best at each charge that the defect held. A relaxation stops, often at its first step in the second functional, once it is predicted to gain under 4 meV more in the first or 8 meV in the second, and that gain is counted. One that runs out of steps may have up to 50 meV left. The size correction (after Kumagai and Oba) uses a static permittivity of 9.2 to 15.8 by axis.", "The remaining notes are on the crystal's structure and ground state.", "A real form can lie above another if it is made at high pressure or temperature. DFT can also misrank two forms, as r²SCAN puts rutile above anatase, and hcp Co above bcc.", "The gap in r²SCAN is typically 20 to 30% too narrow, by our tests."], "caution": "Some of these results are doubtful; see the notes after them.", "structure": {"origin_choice": 2, "cell": {"a": 3.833, "c": 5.45}, "sites": [["Y", "2c", 0.25, 0.25, 0.2113], ["O", "2a", 0.75, 0.25, 0], ["F", "2b", 0.75, 0.25, 0.5]], "relaxed_in": "r²SCAN", "starting_structure": "a calculated one from the Materials Project"}, "values": {"host_band_gap_eV": 6.64, "stable_charges": [0, -1], "further_charges_may_be_stable": true, "transition_levels": [{"charges": "0/-1", "above_valence_band_eV": 1.4, "below_conduction_band_eV": 5.24, "kind": "hole localised at the defect"}], "formation_energy_with_fermi_level_at_valence_band_top_eV": {"0": 2.17, "-1": 3.57}, "formation_energy_with_fermi_level_in_mid_gap_eV": 0.25, "growth_for_these_energies": {"favours_the_defect": "most", "chemical_potentials_from_elements_at_0_K_eV": {"Mg": -4.85, "Y": -8.13}, "in_equilibrium_with": ["O₂ gas at 1000 K and 1 bar", "solid MgO from the Materials Project", "solid Y₃O₂F₅ (structure by analogy)"]}, "unpaired_electrons": {"0": 1, "-1": 0}, "capture_of_a_carrier": {"charge_before": 0, "captures": "electron", "zero_phonon_line_eV": 5.24, "relaxation_energy_eV": 1.69, "mean_phonon_energy_meV": 52, "huang_rhys_factor": 32.3, "classical_barrier_to_nonradiative_capture_eV": 1.86, "emission_peak_if_radiative_eV": 3.55, "emission_width_at_300_K_eV": 0.8}}, "ground_state": {"method": "r²SCAN", "program": "our DFT code", "energy_above_hull_meV_per_atom": 17, "magnetic_order": "none"}, "notes_on_the_results": {"notes": ["Aligned by the mean electrostatic potential, HSE06's valence-band top lies 0.73 eV below r²SCAN's, and its conduction-band bottom 0.34 eV above r²SCAN's, whose gap is 5.57 eV with the supercell's settings. Unless it is said below, a deep level stays put while those edges move, so its depth changes by that edge's shift.", "At the level (0/−1) the hole is localised on a pair of O that were 2.70 Å apart. Its energy is taken from the orbital that it empties, in the distorted cell with that orbital filled, since r²SCAN would spread it out, and moves with the valence-band top from r²SCAN to HSE06. It isn't known whether the defect can turn positive, since no starting structure put a second hole into the first one's distortion.", "At a charge of −1, it has 4 O at 2.03 Å, where Y had 4 O at 2.24 Å and 4 F at 2.48 Å, and lies 0.5 Å off the site. At a charge of 0 the defect has the localised hole. It is shared by two O, which close from 2.70 to 2.34 Å and hold 39% and 37% of its orbital.", "At a charge of 0 the defect can capture an electron from the conduction-band bottom, which frees 5.24 eV. The atoms then move, by 3.2 amu^½ Å in mass-weighted distance, and give 1.69 eV to phonons, so the emission peaks at 3.55 eV. Of that relaxation, 0.47 eV is the correction for the cell's size, mostly for the ions' polarisation beyond it. The motion and its forces are only those within the cell. By the forces that set off that motion, the phonons' mean energy is 52 meV, and so the Huang–Rhys factor is 32. That makes the band 0.70 eV wide at half its height in the cold, and 0.80 eV at 300 K. The two states' parabolas cross 1.9 eV up, which is the classical barrier to capture without light. Any error in HSE06's gap passes into these energies. Stiff modes rule the phonons' mean energy, so the Huang–Rhys factor is a lower bound. The electron is taken from its band's edge, though by this method it first traps itself in this crystal, by perhaps 0.66 eV, which would lower the zero-phonon line by as much. In our tests in GaN, this method's emission peaks were 0.15 to 0.9 eV too low.", "By this method a hole also traps itself in the perfect crystal, by 0.90 eV, so no more than the rest of its depth binds it to the defect.", "F₂ and O₂ are taken as no richer than at 1000 K and 1 bar, and all else is at 0 K. With the Fermi level less than 3.07 eV below the conduction-band bottom its energy is below zero, so it would form until it had pushed the Fermi level back.", "Only the nearest neighbours are listed, so longer bonds may be left out. HSE06 often makes so wide a gap too narrow, by a few tenths of an eV or, in the widest, by over 2 eV, so levels may lie further from one edge or both than is given, and one just inside the true gap may be missed. The edges' error also passes into the formation energies of charged states, and of those with a shallow or localised carrier.", "The remaining notes are on the crystal's structure and ground state.", "The crystal lies 17 meV per atom above another structure of this formula, a measured one (COD 2106385) in space group R-3m."]}, "run_times": {"this_property": ["Our DFT code, r²SCAN single point (6 atoms, 108 k-points): 4 s on 4 vCPUs (AMD EPYC).", "Our DFT code, HSE06 single point with band energies (6 atoms, 64 k-points, bands at 4 k-points): 15 s on 16 vCPUs (AMD EPYC).", "Our DFT code, r²SCAN single point with band energies (6 atoms, 216 k-points, bands at 4 k-points): 5 s on 4 vCPUs (AMD EPYC).", "Our DFT code, r²SCAN DFPT Γ-point phonons, permittivity and Born charges with their ground state (6 atoms, 108 k-points, 108-point k-mesh for the density and further k-points of its own for the field's response): 17 s on 4 vCPUs (AMD EPYC).", "pydefect, finite-size charge corrections, 14 runs: 2 to 3 s each on 4 vCPUs, summing to 29 s.", "Its runs, timed or not, include those on the perfect crystal, and any on an element, but not those behind its hull of competing phases."]}}